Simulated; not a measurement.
{"formula": "HfPtSn", "space_group": "F-43m", "property": "relaxed structure and ground state", "method": {"name": "optB88-vdW", "program": "VASP 6.6.1", "in_general": "The crystal is relaxed with density functional theory in VASP, a plane-wave PAW code, using optB88-vdW, a nonlocal van der Waals functional, with spin. DFT starts from a learned potential's guess (PET-MAD or PET-OMat) where that lies near the starting structure, and from the starting structure too where the guess goes far. A few collinear magnetic orders are tried wherever a moment survives, and the relaxation keeps the starting symmetry unless such an order lowers it. All this is at 0 K, for perfectly ordered crystals, without zero-point energy, spin–orbit coupling or a Hubbard U. VASP gives the energies, forces and stresses, and our own optimiser moves the atoms and the cell, with the stress corrected for the finite cutoff."}, "values": {"volume_Å3_per_atom": 21.57, "density_g_per_cm3": 12.64, "formation_energy_eV_per_atom": -0.964, "band_gap_eV": 0.89, "least_direct_gap_eV": 1.81, "magnetic_order": "none"}, "structure": {"cell": {"a": 6.373}, "sites": [["Hf", "4a", 0, 0, 0], ["Pt", "4c", 0.25, 0.25, 0.25], ["Sn", "4b", 0.5, 0.5, 0.5]], "relaxed_in": "optB88-vdW", "starting_structure": "a calculated one from the Open Quantum Materials Database", "before_relaxation": {"space_group": "F-43m", "cell": {"a": 6.37}, "sites": [["Hf", "4a", 0, 0, 0], ["Pt", "4c", 0.25, 0.25, 0.25], ["Sn", "4b", 0.5, 0.5, 0.5]]}}, "notes_on_the_results": {"notes": ["Relaxed HfPtSn: space group F-43m, 3 atoms in the primitive cell, 21.57 Å³ per atom, 12.64 g/cm³", "Neighbours: Hf has 4 Pt at 2.76 Å and 6 Sn at 3.19 Å. Pt has 4 Sn at 2.76 Å and 4 Hf at 2.76 Å. Sn has 4 Pt at 2.76 Å and 6 Hf at 3.19 Å.", "Formation energy: −0.964 eV per atom, from hcp Hf (space group P6_3/mmc), fcc Pt (space group Fm-3m) and grey Sn (space group Fd-3m).", "Magnetism: no moments survive from a start with parallel spins.", "Band gap (optB88-vdW): 0.89 eV, indirect, from Γ to X. The least direct gap is 1.81 eV, at X."]}, "run_times": {"this_calculation": ["The learned potential PET-MAD, first guess at the structure, which DFT may not use (3 atoms): 14 s on 4 vCPUs (AMD EPYC).", "VASP, optB88-vdW single point, 3 runs (3 atoms): from 21 s (4×4×4 k-mesh, spin-polarised, light settings) to 32 s (8×8×8 k-mesh) on 16 vCPUs (Intel Xeon), summing to 80 s.", "The learned potential PET-OMat, finite-difference Hessian to precondition DFT's relaxation (3 atoms): 9 s on 4 vCPUs (AMD EPYC).", "VASP, optB88-vdW relaxation (3 atoms, 5×5×5 k-mesh, 3 steps): 36 s on 16 vCPUs (AMD EPYC).", "VASP, optB88-vdW single point with band energies (3 atoms, 7×7×7 k-mesh, bands at 118 k-points): 56 s on 16 vCPUs (Intel Xeon).", "Together these used 47 vCPU-minutes."]}}